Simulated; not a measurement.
{"formula": "Rb3(O2)2F", "space_group": "Immm", "property": "band gap and magnetic moments under pressure", "method": {"name": "r²SCAN, from cells of slightly less and more volume with the shape and atoms relaxed, at 0 K", "program": "dft", "known_error": "In our tests of r²SCAN on nine mostly stiff crystals without moments, the gap's dE/d ln V was on average 1.0 eV from the measured one and its dE/dP 7 meV per GPa, though a soft crystal's error per GPa can be many times that, and those tests say nothing of a magnet's slopes."}, "notes": ["The remaining notes are on the crystal's structure and ground state.", "Where the moments lie on non-metals, the gap in r²SCAN can be far narrower than a hybrid functional's.", "r²SCAN can choose the wrong magnetic order, or give one to a crystal that really has none."], "caution": "Some of these results are doubtful; see the notes after them.", "structure": {"cell": {"a": 3.931, "b": 4.195, "c": 20.115}, "sites": [["Rb", "2a", 0, 0, 0], ["Rb", "4i", 0, 0, 0.3419], ["O", "4i", 0, 0, 0.1355], ["O", "4i", 0, 0, 0.2017], ["F", "2c", 0.5, 0.5, 0]], "relaxed_in": "r²SCAN", "starting_structure": "a calculated one from the Alexandria database"}, "values": {"gap_slope_with_pressure_meV_per_GPa": -32.8, "gap_slope_with_log_volume_eV": 0.78, "least_direct_gap_slope_with_log_volume_eV": 0.96, "log_moment_slope_with_log_volume": 0.05, "hydrostatic_bulk_modulus_GPa": 23.6}, "ground_state": {"method": "r²SCAN", "program": "dft", "energy_above_hull_meV_per_atom": 27, "band_gap_eV": 0.38, "magnetic_order": "ferromagnetic", "kind_of_order_is_decided_in_this_method": false}, "notes_on_the_results": {"notes": ["With 1% less and more volume (steps of 0.01 in ln V), and the shape and atoms relaxed, in the same magnetic order, the pressure changes by +0.24 and −0.23 GPa, which is a bulk modulus of 23.6 GPa. Each 1% of volume changes a by 0.39%, b by 0.21% and c by 0.40%.", "The r²SCAN gap changes by −8 meV when squeezed and by +8 meV when stretched, so dE/d ln V is 0.78 eV and dE/dP is −32.8 meV per GPa.", "The least direct gap changes by −10 meV when squeezed and by +9 meV when stretched, so its dE/d ln V is 0.96 eV and its dE/dP is −40.5 meV per GPa.", "The integral of the spin density's size, which is 0.27 μB per atom, changes by −0.05% when squeezed and by +0.05% when stretched, so d ln m/d ln V is 0.05. The net moment doesn't change.", "A slope of under 1 eV in the volume is within the method's error, so even its sign is unsure.", "The remaining notes are on the crystal's structure and ground state.", "The crystal's relaxation began in space group C2/m with 8 atoms in the primitive cell, and ended within 0.03 Å of the higher symmetry of space group Immm.", "The magnetic order is undecided, since the lowest states are too close to rank with confidence."]}, "run_times": {"this_property": ["r²SCAN relaxation in a fixed cell, 7 runs (8 atoms, 240 k-points, spin-polarised): from 13 s (1 step) to 36 s (4 steps) on 16 vCPUs (Intel Xeon), summing to 2.3 min.", "r²SCAN single point with band energies, 3 runs (8 atoms, 240 k-points, bands at 52 k-points, spin-polarised): 9 to 21 s each on 16 vCPUs (Intel Xeon), summing to 41 s.", "Together these used 47 vCPU-minutes."]}}